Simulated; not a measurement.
{"formula": "EuAu2", "space_group": "Imma", "property": "relaxed structure and formation energy", "method": {"name": "r²SCAN", "program": "dft", "known_error": "On alloys and other crystals with few anions or none in our tests, it missed measured formation enthalpies by 0.05 eV per atom and volumes by 1.5% on average. Its competing phases and elements may have used one too. Put on one zero, their energies agreed within 0.13 meV per atom in nine of ten, but about one magnetic run in fifty ended in another state."}, "notes": ["A learned potential took the relaxation's first steps, and DFT finished it. No distortion of lower symmetry was looked for, except any that an order of spins or orbitals brings, so the crystal may be unstable against one.", "The hull is built from a list of measured and predicted phases of these elements, in the same method. Most of those were relaxed by a learned potential and then loosely by DFT, which in a few left the potential's cell as it was.", "In our tests the cohesive energies of 22 transition metals missed by 0.4 eV per atom on average, and a compound carries its elements' errors in proportion.", "The states at the Fermi level are averaged over about 0.1 eV.", "The formation energy is relative to distorted bcc Eu (antiferromagnetic in r²SCAN) and fcc Au.", "r²SCAN puts Eu's filled 4f levels too high, which narrows the gap of a compound of divalent Eu or closes it, and its volume can be 5% too small.", "r²SCAN can choose the wrong magnetic order in a metal."], "caution": "Some of these results are doubtful; see the notes after them.", "values": {"formation_energy_eV_per_atom": -0.823, "energy_above_hull_meV_per_atom": 0, "cohesive_energy_eV_per_atom": 3.83, "band_gap_eV": 0.0, "states_at_fermi_level_per_eV_per_atom": 0.42, "unenhanced_sommerfeld_coefficient_mJ_per_K2_per_mol_of_atoms": 0.98, "density_g_per_cm3": 12.83, "volume_Å3_per_atom": 23.56, "magnetic_order": "ferromagnetic", "kind_of_order_is_decided_in_this_method": true, "net_moment_μB_per_formula_unit": 7.04, "formation_energy_with_spin_orbit_eV_per_atom": -0.826, "band_gap_with_spin_orbit_eV": 0.0, "states_at_fermi_level_with_spin_orbit_per_eV_per_atom": 0.59, "dimensions_of_bonding": 3, "is_polar": false, "nearest_neighbours_Å": {"Au–Au": 2.75, "Eu–Au": 3.25}, "neighbours": {"Eu": "12 Au at 3.25 to 3.42 Å and 2 Eu at 3.69 Å", "Au": "4 Au (3 at 2.75 and 1 at 3.06 Å) and 6 Eu at 3.25 to 3.42 Å"}, "lowest_mixture_of_other_formulas": [{"formula": "EuAu3", "space_group": "Cmcm", "share_of_atoms": 0.533, "formation_energy_eV_per_atom": -0.678, "structure_is_by_analogy": true}, {"formula": "Eu3Au4", "space_group": "R-3", "share_of_atoms": 0.467, "formation_energy_eV_per_atom": -0.848, "structure_is_by_analogy": true}], "energy_above_that_mixture_meV_per_atom": -66}, "structure": {"cell": {"a": 4.72, "b": 7.283, "c": 8.223}, "sites": [["Eu", "4e", 0, 0.25, 0.0361], ["Au", "8h", 0, 0.0397, 0.6636]], "relaxed_in": "r²SCAN", "before_relaxation": {"source": "a calculated one from the Materials Project", "space_group": "Imma", "cell": {"a": 4.711, "b": 7.271, "c": 8.274}, "sites": [["Eu", "4e", 0, 0.25, 0.0382], ["Au", "8h", 0, 0.0407, 0.6627]]}}, "notes_on_the_results": {"notes": ["The values with spin–orbit coupling rest on a further run, with no atom moved and the spins started along c. All the others leave it out. The coupling's change in the states at the Fermi level is so large that it may come from a sharp peak in the density of states, and is then unreliable.", "Another structure of this formula, one built by analogy with a form of GdAu₂, in space group I4/mmm, lies 86 meV per atom above the crystal.", "The relaxed crystal is itself among the listed phases, one from the Materials Project, and the Materials Project or the COD lists a sample in its space group."]}, "run_times": {"relaxation_and_ground_state": ["r²SCAN single point, 5 runs (6 atoms, spin-polarised): from 10 s (75 k-points) to 26 s (648 k-points) on 4 vCPUs (AMD EPYC), summing to 88 s.", "r²SCAN single point, 11 runs (spin-polarised): from 12 s (12 atoms, 180 k-points, light settings) to 1.9 min (24 atoms, 192 k-points) on 16 vCPUs (AMD EPYC), summing to 5.8 min.", "r²SCAN relaxation, 4 runs (spin-polarised): from 10 s (6 atoms, 288 k-points, 5 steps) to 3.4 min (24 atoms, 192 k-points, 5 steps) on 16 vCPUs (AMD EPYC), summing to 5.2 min.", "r²SCAN single point with band energies (6 atoms, 768 k-points, bands at 231 k-points, spin-polarised): 21 s on 16 vCPUs (AMD EPYC).", "r²SCAN single point with density of states (6 atoms, 144 k-points, 1,152-point k-mesh for the density of states, spin-polarised): 8 s on 16 vCPUs (AMD EPYC).", "r²SCAN+SOC single point with density of states (6 atoms, 144 k-points, 1,152-point k-mesh for the density of states): 99 s on 16 vCPUs (AMD EPYC).", "Together these used 3.6 vCPU-hours."]}}